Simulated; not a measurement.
{"formula": "SrZrN2", "space_group": "P4/nmm", "property": "Bader charges", "method": {"name": "r²SCAN, with Bader's analysis of the density", "program": "our DFT code", "known_error": "In our tests on over 100 crystals, our DFT code's and VASP's mean charges of an element differed by 0.01 e in the median, and by about 0.3 e at most, in perchlorates, where our DFT code's match a calculation with all the electrons."}, "notes": ["A Bader charge is not an oxidation state: in a salt it's usually smaller, and in an alloy it also counts how the atoms share the space.", "Our own script averages the atoms' charges, and gives any maximum of the density on a bond between two like atoms of a non-metal or metalloid to those atoms.", "The remaining notes are on the crystal's structure and ground state.", "The gap in r²SCAN is typically 20 to 30% too narrow, by our tests."], "structure": {"origin_choice": 2, "cell": {"a": 4.056, "c": 8.275}, "sites": [["Sr", "2c", 0.25, 0.25, 0.3579], ["Zr", "2c", 0.25, 0.25, 0.9052], ["N", "2a", 0.75, 0.25, 0], ["N", "2c", 0.25, 0.25, 0.6626]], "relaxed_in": "r²SCAN", "starting_structure": "a calculated one from the Materials Project"}, "values": {"mean_charges_e": {"Sr": 1.48, "Zr": 2.23, "N": -1.85}, "mean_basin_volumes_Å3": {"Sr": 19.1, "Zr": 11.8, "N": 18.6}}, "ground_state": {"method": "r²SCAN", "program": "our DFT code", "energy_above_hull_meV_per_atom": 0, "magnetic_order": "none"}, "run_times": {"this_property": ["Our DFT code, r²SCAN single point with Bader charges (8 atoms, 294 k-points): 9 s on 4 vCPUs (AMD EPYC)."]}}